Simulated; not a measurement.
{"formula": "CrCo2Pd9", "space_group": "P4/mmm", "property": "magnetic moments under pressure", "method": {"name": "r²SCAN, from cells of slightly less and more volume with the shape and atoms relaxed, at 0 K", "program": "dft", "known_error": "In our tests of r²SCAN on three strongly magnetic metals, the net moment's fall with pressure was within 12% of the measured one in two of them, but three times too small in YFe₂, and in 29 crystals whose d ln m/d ln V was 1 or more, another meta-GGA found no magnetic order in half, and typically differed by a factor of two in the rest."}, "notes": ["The remaining notes are on the crystal's structure and ground state.", "r²SCAN puts the magnetic metals Cr, Fe and Co too low in energy beside many of their compounds, so one that has been made can seem unstable, most of all where that element is among its competing phases.", "r²SCAN can give a metal moments that are too large, or that the real one lacks, and can choose the wrong order."], "values": {"log_moment_slope_with_log_volume": 0.41, "hydrostatic_bulk_modulus_GPa": 172}, "structure": {"cell": {"a": 3.845, "c": 11.705}, "sites": [["Cr", "1a", 0, 0, 0], ["Co", "2g", 0, 0, 0.3357], ["Pd", "1c", 0.5, 0.5, 0], ["Pd", "2e", 0, 0.5, 0.5], ["Pd", "2h", 0.5, 0.5, 0.3345], ["Pd", "4i", 0, 0.5, 0.1691]], "relaxed_in": "r²SCAN", "starting_structure": "a calculated one from the Alexandria database"}, "ground_state": {"method": "r²SCAN", "program": "dft", "energy_above_hull_meV_per_atom": 33, "magnetic_order": "antiferromagnetic"}, "notes_on_the_results": {"notes": ["With 2% less and more volume (steps of 0.02 in ln V), and the shape and atoms relaxed, in the same magnetic order, the pressure changes by +3.62 and −3.26 GPa, which is a bulk modulus of 172 GPa. Each 1% of volume changes a by 0.31% and c by 0.37%.", "The integral of the spin density's size, which is 0.77 μB per atom, changes by −0.82% when squeezed and by +0.80% when stretched, so d ln m/d ln V is 0.41."]}, "run_times": {"this_property": ["r²SCAN relaxation in a fixed cell, 7 runs (24 atoms, 294 k-points, spin-polarised): from 83 s (1 step) to 2.4 min (2 steps) on 16 vCPUs (Intel Xeon), summing to 14 min."]}}